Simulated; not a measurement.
{"series": "The B–Nb system (further candidates)", "what_changes": "the structure, and the share of Nb where the formulas differ", "about": "These values are gathered from the members' own records, and the series may have further members that aren't given here. A pair of members is compared in the methods that have both. The methods disagree on it if two put it in opposite orders, each by more than any stated margin, and it's otherwise too close to tell if one is within that margin. Signs are counted likewise. A percentage is null where the mean size is within the margin. Agreement between methods doesn't show that they're right.", "quantities": [{"quantity": "the mean ρλ at 295 K, in 1e-16 Ω m²", "methods_and_checks": ["Plane-wave PAW DFT in our DFT code, on perfect crystals, each at its functional's own 0 K lattice."], "members": [{"member": "NbB2 (space group P6/mmm)", "r²SCAN": 6.03, "PBEsol": 6.03, "RPBE": 6.13, "r²SCAN with spin–orbit coupling": 6.05, "LAK": 5.97, "TASK": 6.12, "HSE06": 6.03}, {"member": "Nb2B3 (space group Cmcm)", "note": "In HSE06 the program warned of a possible lower state, with a gap or unpaired spins, though true metals can get that warning too. A search of the primitive cell found none.", "r²SCAN": 10.8, "PBEsol": 10.6, "RPBE": 10.9, "r²SCAN with spin–orbit coupling": 10.9, "LAK": 10.8, "TASK": 10.8, "HSE06": 10.9}, {"member": "Nb3B4 (space group Immm)", "r²SCAN": 10.5, "PBEsol": 10.3, "RPBE": 10.5, "r²SCAN with spin–orbit coupling": 10.6, "LAK": 10.6, "TASK": 10.6, "HSE06": 10.7}, {"member": "Nb5B6 (space group Cmmm)", "r²SCAN": 12.6, "PBEsol": 12.3, "RPBE": 12.7, "r²SCAN with spin–orbit coupling": 12.7, "LAK": 12.6, "TASK": 12.6, "HSE06": 12.9}, {"member": "NbB (space group Cmcm)", "r²SCAN": 14.3, "PBEsol": 14.0, "RPBE": 14.4, "r²SCAN with spin–orbit coupling": 14.6, "LAK": 14.4, "TASK": 14.3, "HSE06": 14.6, "r²SCAN in VASP": 14.3}], "agreement": {"margin": 0.05, "all methods": {"on_each_member's_sign": {"agree": 5, "disagree": 0}, "on_each_pair's_order": {"agree": 10, "disagree": 0}}, "PBEsol against r²SCAN": {"on_each_member's_sign": {"agree": 5, "disagree": 0}, "on_each_pair's_order": {"agree": 10, "disagree": 0}, "mean_difference": -0.2, "mean_absolute_difference_as_percent_of_the_mean_size": 1.8, "mean_absolute_difference_in_changes_between_members_as_percent_of_their_mean_size": 3.8}, "RPBE against r²SCAN": {"on_each_member's_sign": {"agree": 5, "disagree": 0}, "on_each_pair's_order": {"agree": 10, "disagree": 0}, "mean_difference": 0.08, "mean_absolute_difference_as_percent_of_the_mean_size": 0.7, "mean_absolute_difference_in_changes_between_members_as_percent_of_their_mean_size": 1.1}, "r²SCAN with spin–orbit coupling against r²SCAN": {"on_each_member's_sign": {"agree": 5, "disagree": 0}, "on_each_pair's_order": {"agree": 10, "disagree": 0}, "mean_difference": 0.124, "mean_absolute_difference_as_percent_of_the_mean_size": 1.1, "mean_absolute_difference_in_changes_between_members_as_percent_of_their_mean_size": 3.0}, "LAK against r²SCAN": {"on_each_member's_sign": {"agree": 5, "disagree": 0}, "on_each_pair's_order": {"agree": 10, "disagree": 0}, "mean_difference": 0.028, "mean_absolute_difference_as_percent_of_the_mean_size": 0.5, "mean_absolute_difference_in_changes_between_members_as_percent_of_their_mean_size": 2.3}, "TASK against r²SCAN": {"on_each_member's_sign": {"agree": 5, "disagree": 0}, "on_each_pair's_order": {"agree": 10, "disagree": 0}, "mean_difference": 0.038, "mean_absolute_difference_as_percent_of_the_mean_size": 0.4, "mean_absolute_difference_in_changes_between_members_as_percent_of_their_mean_size": 1.6}, "HSE06 against r²SCAN": {"on_each_member's_sign": {"agree": 5, "disagree": 0}, "on_each_pair's_order": {"agree": 10, "disagree": 0}, "mean_difference": 0.18, "mean_absolute_difference_as_percent_of_the_mean_size": 1.7, "mean_absolute_difference_in_changes_between_members_as_percent_of_their_mean_size": 4.3}}}, {"quantity": "the bulk's mean phonon-limited resistivity at 295 K, in µΩ cm", "methods_and_checks": ["Plane-wave PAW DFT in our DFT code, on perfect crystals, each at its functional's own 0 K lattice. The linearised Boltzmann equation was solved with harmonic phonons and their couplings from density-functional perturbation theory. It leaves out thermal expansion, anharmonicity, defects, and scattering by other electrons or by spins. A mean resistivity is that of the mean conductivity. A mean free path is the Fermi surface's ρλ over the resistivity, unless it's weighted by the current. This method missed its lab check. At room temperature the main method differed from the measured phonon-limited resistivities of 10 compounds by a factor of 1.6 on average (7 too low). Studies of one compound can differ by 70%. It differed from 16 less certain values, most of which include defects' resistance, by a factor of 1.9 on average (15 too low)."], "members": [{"member": "NbB2 (space group P6/mmm)", "r²SCAN": 9.77, "PBEsol": 8.37, "RPBE": 9.87, "r²SCAN with spin–orbit coupling": 9.86}, {"member": "Nb2B3 (space group Cmcm)", "r²SCAN": 11.6, "PBEsol": 10.4, "RPBE": 12.0, "r²SCAN with spin–orbit coupling": 11.7}, {"member": "Nb3B4 (space group Immm)", "r²SCAN": 9.58, "PBEsol": 8.76, "RPBE": 10.1, "r²SCAN with spin–orbit coupling": 9.77}, {"member": "Nb5B6 (space group Cmmm)", "r²SCAN": 12.1, "PBEsol": 11.1, "RPBE": 12.8, "r²SCAN with spin–orbit coupling": 12.4}, {"member": "NbB (space group Cmcm)", "r²SCAN": 9.44, "PBEsol": 8.68, "RPBE": 9.91, "r²SCAN with spin–orbit coupling": 9.75}], "agreement": {"margin": 0.05, "all methods": {"on_each_member's_sign": {"agree": 5, "disagree": 0}, "on_each_pair's_order": {"agree": 7, "disagree": 2, "too_close_to_tell": 1}}, "PBEsol against r²SCAN": {"on_each_member's_sign": {"agree": 5, "disagree": 0}, "on_each_pair's_order": {"agree": 8, "disagree": 2}, "mean_difference": -1.04, "mean_absolute_difference_as_percent_of_the_mean_size": 9.9, "mean_absolute_difference_in_changes_between_members_as_percent_of_their_mean_size": 22.6}, "RPBE against r²SCAN": {"on_each_member's_sign": {"agree": 5, "disagree": 0}, "on_each_pair's_order": {"agree": 8, "disagree": 1, "too_close_to_tell": 1}, "mean_difference": 0.438, "mean_absolute_difference_as_percent_of_the_mean_size": 4.2, "mean_absolute_difference_in_changes_between_members_as_percent_of_their_mean_size": 18.0}, "r²SCAN with spin–orbit coupling against r²SCAN": {"on_each_member's_sign": {"agree": 5, "disagree": 0}, "on_each_pair's_order": {"agree": 9, "disagree": 0, "too_close_to_tell": 1}, "mean_difference": 0.198, "mean_absolute_difference_as_percent_of_the_mean_size": 1.9, "mean_absolute_difference_in_changes_between_members_as_percent_of_their_mean_size": 8.7}}}, {"quantity": "the mean resistivity of a 10 nm square line with diffuse walls at 295 K, in µΩ cm", "methods_and_checks": ["Plane-wave PAW DFT in our DFT code, on perfect crystals, each at its functional's own 0 K lattice. Each film or square line is a flawless single crystal at 295 K, with the bulk's bands, and with walls that are assumed to scatter every electron diffusely. Grain boundaries, liners, surface states and confinement are left out, so the narrowest widths only show that model's limit. It's solved in the relaxation-time approximation, in which each state takes the transport time of the nearest patch of the Fermi surface in the bulk's full Boltzmann solution for scattering by phonons. A mean is over 192 evenly spread orientations, as for long grains in series. This model passed its lab check on elemental metals' films. With diffuse faces the main method differed from 16 measured rises in resistivity of thin single-crystal films, of 6 elemental metals and nearly all from one laboratory, by 39% on average (12 too low), where our limit for passing is 50%, and gave about half of the one magnet's. It differed from 12 less certain values by a factor of 1.5 on average. An earlier study of this model missed a stricter limit on more films. Lines are unchecked. No compound has a firm check."], "members": [{"member": "NbB2 (space group P6/mmm)", "r²SCAN": 15.5, "PBEsol": 14.2, "RPBE": 15.7, "r²SCAN with spin–orbit coupling": 15.7}, {"member": "Nb2B3 (space group Cmcm)", "r²SCAN": 23.6, "PBEsol": 22.2, "RPBE": 24.1, "r²SCAN with spin–orbit coupling": 23.8}, {"member": "Nb3B4 (space group Immm)", "r²SCAN": 20.1, "PBEsol": 19.0, "RPBE": 20.6, "r²SCAN with spin–orbit coupling": 20.4}, {"member": "Nb5B6 (space group Cmmm)", "r²SCAN": 24.6, "PBEsol": 23.3, "RPBE": 25.3, "r²SCAN with spin–orbit coupling": 25.0}, {"member": "NbB (space group Cmcm)", "r²SCAN": 24.5, "PBEsol": 23.3, "RPBE": 25.0, "r²SCAN with spin–orbit coupling": 25.0}], "agreement": {"margin": 0.2, "all methods": {"on_each_member's_sign": {"agree": 5, "disagree": 0}, "on_each_pair's_order": {"agree": 9, "disagree": 0, "too_close_to_tell": 1}}, "PBEsol against r²SCAN": {"on_each_member's_sign": {"agree": 5, "disagree": 0}, "on_each_pair's_order": {"agree": 9, "disagree": 0, "too_close_to_tell": 1}, "mean_difference": -1.26, "mean_absolute_difference_as_percent_of_the_mean_size": 5.8, "mean_absolute_difference_in_changes_between_members_as_percent_of_their_mean_size": 3.1}, "RPBE against r²SCAN": {"on_each_member's_sign": {"agree": 5, "disagree": 0}, "on_each_pair's_order": {"agree": 9, "disagree": 0, "too_close_to_tell": 1}, "mean_difference": 0.48, "mean_absolute_difference_as_percent_of_the_mean_size": 2.2, "mean_absolute_difference_in_changes_between_members_as_percent_of_their_mean_size": 4.4}, "r²SCAN with spin–orbit coupling against r²SCAN": {"on_each_member's_sign": {"agree": 5, "disagree": 0}, "on_each_pair's_order": {"agree": 9, "disagree": 0, "too_close_to_tell": 1}, "mean_difference": 0.32, "mean_absolute_difference_as_percent_of_the_mean_size": 1.5, "mean_absolute_difference_in_changes_between_members_as_percent_of_their_mean_size": 3.5}}}]}